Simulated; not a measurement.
{"formula": "ZnBeF4", "space_group": "I-4", "property": "effective masses", "method": {"name": "r²SCAN without spin–orbit coupling or phonons, as the bare bands' conductivity masses, averaged over each edge's carriers at 300 K", "program": "The DFT code and BoltzTraP2 26.3.1", "known_error": "We have no test on bands as narrow as its holes', whose masses depend strongly on the functional, and whose real carriers often hop as small polarons, while in our tests the electrons' masses of 12 semiconductors were 8% off HSE06's."}, "notes": ["A carrier's mass is the harmonic mean over directions.", "The distance to the next band is the least at one k-point, among the states within 0.1 eV of the edge.", "Coordinates of k are in the reciprocal axes of the conventional cell.", "The remaining notes are on the crystal's structure and ground state.", "The gap of a halide in r²SCAN is typically 25 to 35% too narrow, by our tests."], "structure": {"cell": {"a": 5.044, "c": 7.61}, "sites": [["Zn", "2a", 0, 0, 0], ["Be", "2c", 0, 0.5, 0.25], ["F", "8g", 0.1356, 0.2861, 0.1353]], "relaxed_in": "r²SCAN", "starting_structure": "a calculated one from the Alexandria database"}, "values": {"electron_mass_mₑ": 0.73, "electron_masses_by_direction_mₑ": {"in the ab plane": 0.74, "along c": 0.71}, "electron_density_of_states_mass_mₑ": 0.72, "effective_density_of_conduction_states_at_300_K_per_cm3": 1.5e+19, "conduction_bottom_at": "Γ", "distance_to_the_next_conduction_band_eV": "over 5", "hole_mass_mₑ": 17, "hole_masses_by_direction_mₑ": {"in the ab plane": 18, "along c": 16}, "hole_density_of_states_mass_mₑ": 26, "effective_density_of_valence_states_at_300_K_per_cm3": 3.3e+21, "valence_top_at": "zone-boundary point k = (0.5, 0, 0.5)", "distance_to_the_next_valence_band_eV": 0.06}, "ground_state": {"method": "r²SCAN", "program": "dft", "energy_above_hull_meV_per_atom": 98, "magnetic_order": "none"}, "notes_on_the_results": {"notes": ["Electrons, whose edge lies at Γ: 0.74 mₑ in the ab plane and 0.71 along c, with a harmonic mean of 0.73. Their density-of-states mass, with all bands and valleys, is 0.72 mₑ. At the edge's own wavevector, the next band lies 6.22 eV higher. Among the states within 0.1 eV of the edge, that vertical distance falls to about 5.79 eV."]}, "run_times": {"this_property": ["r²SCAN single point with band energies, 5 runs (6 atoms, 5×5×5 k-mesh): from 7 s (bands at 78 k-points) to 18 s (bands at 320 k-points) on 4 vCPUs (Intel Xeon), summing to 63 s.", "BoltzTraP2, band interpolation and Boltzmann transport (6 atoms, 4 bands, 398 irreducible k-points): 10 s on 4 vCPUs (Intel Xeon).", "Together these used 4.9 vCPU-minutes."]}}